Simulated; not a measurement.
{"material": "Si₀.₅Ge₀.₅/Si₀.₀₆₂₅Ge₀.₉₃₇₅ on Si₀.₅Ge₀.₅(001)", "family": "junctions of silicon, germanium and tin", "design": {"substrate": "Si0.5Ge0.5", "face": "001", "first": "Si0.5Ge0.5", "second": "Si0.0625Ge0.9375"}, "junction": "Si₀.₅Ge₀.₅/Si₀.₀₆₂₅Ge₀.₉₃₇₅ on Si₀.₅Ge₀.₅(001)", "substrate": "Si0.5Ge0.5", "face": "001", "method": "VASP. Each layer is strained to the substrate's lattice and relaxed in r²SCAN+rVV10. Its band edges are HSE06's, plus the shift that spin–orbit coupling gives the valence edge in r²SCAN. A superlattice of the two, relaxed in r²SCAN, lines them up. An alloy's conduction edge is the centre of its lowest unfolded valley. Its valence edge comes from the centre of its cell's three top levels, split again by the standard three-band formula, with its parents' calculated splitting under this strain and the cell's own strength of spin–orbit coupling.", "check_against_measurements": {"summary": "Against 19 measured junctions on (001), the barrier for holes missed by 0.10 eV on average, which passed narrowly. Most were measured by only one laboratory each, 17 have pure silicon as one side, and only three differ in tin, by up to 10%. The four barriers for electrons all join silicon to alloys with at most 35% germanium, so those in germanium-rich or tin alloys are unchecked, as are junctions of germanium with its tin alloys, the (110) face and the gaps.", "properties": {"barrier for holes": {"bar": "met", "least_change_taken_as_resolved": "0.2 eV"}, "barrier for electrons": {"bar": "missed, with only four measured junctions against the six needed, though those were 0.05 eV off on average", "least_change_taken_as_resolved": "0.2 eV"}}}, "limits": "The atoms are at rest and the interfaces abrupt. Each layer is taken as coherent and uniform, whether or not it could be grown so. This method's gaps are mostly too small, by up to about 0.3 eV in cubic III–V compounds, 0.5 in cubic II–VI ones and 0.9 in ZnO, so it can close a narrow gap that is really open. Against the centre of the top levels in cells of 256 atoms, in r²SCAN without spin–orbit coupling, an alloy's valence edge was mostly within 0.04 eV, but up to 0.12 too low in alloys of very unlike anions, whose highest, partly localised level lay up to 0.18 above it. The small cell also mixes the valleys, so the conduction edge can lie 0.3 eV above the cell's lowest level, and is then uncertain by about 0.1.", "definition": "A barrier is the step in energy that a carrier meets in passing from the first layer into the second, as the mean of the superlattice's two interfaces. For electrons it is the second layer's conduction edge less the first's, and for holes the first layer's valence edge less the second's.", "barriers_eV": {"HSE06": {"electrons": 0.233, "holes": -0.426}, "HSE06 with spin–orbit coupling": {"electrons": 0.233, "holes": -0.46}}, "alignment_as_calculated": "of type II, with electrons in the first layer and holes in the second, whose edges lie 0.51 eV apart", "first_layer": {"material": "Si0.5Ge0.5", "cell": "one special quasirandom structure of 32 atoms", "unstrained_a_by_Vegards_law_A": 5.541, "mean_strain_in_plane_percent": 0.0, "strain_along_growth_axis_percent": -0.26, "mean_tensile_stress_in_plane_GPa": 0.2, "mean_bond_lengths_A": {"Ge–Ge": 2.439, "Si–Ge": 2.396, "Si–Si": 2.359}, "band_gap_eV": {"HSE06": 1.027, "HSE06 with spin–orbit coupling": 0.968}, "HSE06_valleys_above_conduction_edge_eV": {"Δ": [0.06, 0.06, 0.0], "X": [0.2, 0.2, 0.13], "L": [0.46, 0.46, 0.46, 0.46], "Γ": [1.49]}, "splitting_of_top_two_valence_bands_from_its_parents_under_this_strain_eV": 0.0, "small_cells_own_highest_level_above_the_valence_edge_eV": 0.003, "structure_before_relaxing": {"cell_A": [[7.836, 0.0, 0.0], [0.0, 7.836, 0.0], [0.0, 0.0, 11.082]], "symbols": ["Ge", "Si", "Ge", "Ge", "Ge", "Ge", "Si", "Ge", "Si", "Si", "Si", "Ge", "Si", "Ge", "Ge", "Ge", "Ge", "Si", "Si", "Si", "Ge", "Ge", "Ge", "Si", "Si", "Si", "Ge", "Si", "Si", "Ge", "Si", "Si"], "positions_A": [[0.0, 0.0, 0.693], [1.959, 0.0, 2.078], [1.959, 1.959, 3.463], [0.0, 1.959, 4.848], [0.0, 0.0, 6.234], [1.959, 0.0, 7.619], [1.959, 1.959, 9.004], [0.0, 1.959, 10.389], [0.0, 3.918, 0.693], [1.959, 3.918, 2.078], [1.959, 5.877, 3.463], [0.0, 5.877, 4.848], [0.0, 3.918, 6.234], [1.959, 3.918, 7.619], [1.959, 5.877, 9.004], [0.0, 5.877, 10.389], [3.918, 0.0, 0.693], [5.877, 0.0, 2.078], [5.877, 1.959, 3.463], [3.918, 1.959, 4.848], [3.918, 0.0, 6.234], [5.877, 0.0, 7.619], [5.877, 1.959, 9.004], [3.918, 1.959, 10.389], [3.918, 3.918, 0.693], [5.877, 3.918, 2.078], [5.877, 5.877, 3.463], [3.918, 5.877, 4.848], [3.918, 3.918, 6.234], [5.877, 3.918, 7.619], [5.877, 5.877, 9.004], [3.918, 5.877, 10.389]]}, "structure_after_relaxing": {"cell_A": [[7.836, 0.0, 0.0], [0.0, 7.836, 0.0], [0.0, 0.0, 11.053]], "symbols": ["Ge", "Si", "Ge", "Ge", "Ge", "Ge", "Si", "Ge", "Si", "Si", "Si", "Ge", "Si", "Ge", "Ge", "Ge", "Ge", "Si", "Si", "Si", "Ge", "Ge", "Ge", "Si", "Si", "Si", "Ge", "Si", "Si", "Ge", "Si", "Si"], "positions_A": [[0.0, -0.0, 0.748], [1.976, -0.028, 2.099], [1.989, 1.974, 3.428], [-0.031, 1.99, 4.814], [-0.0, 0.0, 6.221], [1.977, 0.031, 7.628], [1.989, 1.977, 9.006], [0.031, 1.989, 10.385], [0.0, 3.918, 0.743], [1.973, 3.946, 2.046], [1.99, 5.862, 3.428], [0.031, 5.846, 4.814], [-0.0, 3.918, 6.218], [1.974, 3.888, 7.569], [1.989, 5.86, 9.006], [-0.031, 5.847, 10.385], [3.918, 0.0, 0.689], [5.86, 0.028, 2.099], [5.847, 1.974, 3.428], [3.946, 1.989, 4.813], [3.918, -0.0, 6.162], [5.859, -0.031, 7.628], [5.848, 1.976, 9.006], [3.89, 1.989, 10.383], [3.918, 3.918, 0.689], [5.863, 3.89, 2.046], [5.847, 5.862, 3.428], [3.89, 5.847, 4.813], [3.918, 3.918, 6.164], [5.862, 3.948, 7.569], [5.847, 5.859, 9.006], [3.946, 5.847, 10.383]]}}, "second_layer": {"material": "Si0.0625Ge0.9375", "cell": "one special quasirandom structure of 32 atoms", "unstrained_a_by_Vegards_law_A": 5.637, "mean_strain_in_plane_percent": -1.7, "strain_along_growth_axis_percent": 1.24, "mean_tensile_stress_in_plane_GPa": -2.6, "mean_bond_lengths_A": {"Ge–Ge": 2.428, "Si–Ge": 2.39}, "band_gap_eV": {"HSE06": 0.833, "HSE06 with spin–orbit coupling": 0.741}, "HSE06_valleys_above_conduction_edge_eV": {"Δ": [0.0, 0.0, 0.27], "L": [0.01, 0.02, 0.02, 0.01], "X": [0.19, 0.19, 0.41], "Γ": [0.39]}, "splitting_of_top_two_valence_bands_from_its_parents_under_this_strain_eV": 0.113, "small_cells_own_highest_level_above_the_valence_edge_eV": -0.002, "structure_before_relaxing": {"cell_A": [[7.836, 0.0, 0.0], [0.0, 7.836, 0.0], [0.0, 0.0, 11.458]], "symbols": ["Ge", "Si", "Ge", "Ge", "Ge", "Ge", "Ge", "Ge", "Ge", "Ge", "Ge", "Ge", "Ge", "Ge", "Ge", "Ge", "Ge", "Ge", "Ge", "Ge", "Ge", "Ge", "Ge", "Si", "Ge", "Ge", "Ge", "Ge", "Ge", "Ge", "Ge", "Ge"], "positions_A": [[0.0, 0.0, 0.716], [1.959, 0.0, 2.148], [1.959, 1.959, 3.58], [0.0, 1.959, 5.013], [0.0, 0.0, 6.445], [1.959, 0.0, 7.877], [1.959, 1.959, 9.309], [0.0, 1.959, 10.741], [0.0, 3.918, 0.716], [1.959, 3.918, 2.148], [1.959, 5.877, 3.58], [0.0, 5.877, 5.013], [0.0, 3.918, 6.445], [1.959, 3.918, 7.877], [1.959, 5.877, 9.309], [0.0, 5.877, 10.741], [3.918, 0.0, 0.716], [5.877, 0.0, 2.148], [5.877, 1.959, 3.58], [3.918, 1.959, 5.013], [3.918, 0.0, 6.445], [5.877, 0.0, 7.877], [5.877, 1.959, 9.309], [3.918, 1.959, 10.741], [3.918, 3.918, 0.716], [5.877, 3.918, 2.148], [5.877, 5.877, 3.58], [3.918, 5.877, 5.013], [3.918, 3.918, 6.445], [5.877, 3.918, 7.877], [5.877, 5.877, 9.309], [3.918, 5.877, 10.741]]}, "structure_after_relaxing": {"cell_A": [[7.836, 0.0, 0.0], [0.0, 7.836, 0.0], [0.0, 0.0, 11.414]], "symbols": ["Ge", "Si", "Ge", "Ge", "Ge", "Ge", "Ge", "Ge", "Ge", "Ge", "Ge", "Ge", "Ge", "Ge", "Ge", "Ge", "Ge", "Ge", "Ge", "Ge", "Ge", "Ge", "Ge", "Si", "Ge", "Ge", "Ge", "Ge", "Ge", "Ge", "Ge", "Ge"], "positions_A": [[0.028, -0.0, 0.737], [1.964, 0.005, 2.133], [1.959, 1.932, 3.543], [0.005, 1.955, 4.987], [0.0, 0.004, 6.425], [1.963, 0.005, 7.852], [1.986, 1.959, 9.297], [0.003, 1.954, 10.706], [0.001, 3.917, 0.713], [1.964, 3.915, 2.134], [1.964, 5.906, 3.537], [0.006, 5.881, 4.987], [0.004, 3.914, 6.42], [1.963, 3.913, 7.853], [1.96, 5.877, 9.273], [0.004, 5.882, 10.706], [3.89, 0.028, 0.713], [5.873, 0.003, 2.134], [5.877, 1.958, 3.567], [3.913, 1.955, 4.988], [3.918, 0.0, 6.42], [5.873, 0.005, 7.852], [5.849, 1.954, 9.303], [3.913, 1.954, 10.707], [3.918, 3.89, 0.689], [5.872, 3.914, 2.135], [5.873, 5.877, 3.563], [3.913, 5.881, 4.988], [3.914, 3.918, 6.415], [5.873, 3.912, 7.853], [5.877, 5.881, 9.278], [3.915, 5.882, 10.706]]}}, "superlattice_before_relaxing": {"cell_A": [[7.836, 0.0, 0.0], [0.0, 7.836, 0.0], [0.0, 0.0, 33.699]], "symbols": ["Ge", "Si", "Ge", "Ge", "Ge", "Ge", "Si", "Ge", "Si", "Si", "Si", "Ge", "Si", "Ge", "Ge", "Ge", "Ge", "Si", "Si", "Si", "Ge", "Ge", "Ge", "Si", "Si", "Si", "Ge", "Si", "Si", "Ge", "Si", "Si", "Ge", "Si", "Ge", "Ge", "Si", "Si", "Si", "Ge", "Ge", "Si", "Si", "Si", "Si", "Si", "Ge", "Si", "Ge", "Si", "Ge", "Ge", "Ge", "Ge", "Ge", "Ge", "Ge", "Ge", "Ge", "Ge", "Ge", "Ge", "Ge", "Ge", "Ge", "Ge", "Ge", "Ge", "Ge", "Ge", "Ge", "Si", "Ge", "Ge", "Ge", "Ge", "Ge", "Ge", "Ge", "Ge", "Ge", "Si", "Ge", "Ge", "Ge", "Ge", "Ge", "Ge", "Ge", "Ge", "Ge", "Ge", "Ge", "Ge", "Ge", "Ge"], "positions_A": [[0.0, 7.836, 0.748], [1.976, 7.808, 2.099], [1.989, 1.974, 3.428], [7.806, 1.99, 4.814], [7.836, 0.0, 6.221], [1.977, 0.031, 7.628], [1.989, 1.977, 9.006], [0.031, 1.989, 10.385], [0.0, 3.918, 0.743], [1.973, 3.946, 2.046], [1.99, 5.862, 3.428], [0.031, 5.846, 4.814], [0.0, 3.918, 6.218], [1.974, 3.888, 7.569], [1.989, 5.86, 9.006], [7.805, 5.847, 10.385], [3.918, 0.0, 0.689], [5.86, 0.028, 2.099], [5.847, 1.974, 3.428], [3.946, 1.989, 4.813], [3.918, 0.0, 6.162], [5.859, 7.806, 7.628], [5.848, 1.976, 9.006], [3.89, 1.989, 10.383], [3.918, 3.918, 0.689], [5.863, 3.89, 2.046], [5.847, 5.862, 3.428], [3.89, 5.847, 4.813], [3.918, 3.918, 6.164], [5.862, 3.948, 7.569], [5.847, 5.859, 9.006], [3.946, 5.847, 10.383], [0.0, 7.836, 11.801], [1.976, 7.808, 13.152], [1.989, 1.974, 14.48], [7.806, 1.99, 15.867], [0.0, 3.918, 11.795], [1.973, 3.946, 13.099], [1.99, 5.862, 14.481], [0.031, 5.846, 15.867], [3.918, 0.0, 11.742], [5.86, 0.028, 13.152], [5.847, 1.974, 14.481], [3.946, 1.989, 15.866], [3.918, 3.918, 11.742], [5.863, 3.89, 13.099], [5.847, 5.862, 14.48], [3.89, 5.847, 15.866], [0.028, 0.0, 17.316], [1.964, 0.005, 18.712], [1.959, 1.932, 20.122], [0.005, 1.955, 21.566], [0.0, 0.004, 23.004], [1.963, 0.005, 24.431], [1.986, 1.959, 25.876], [0.003, 1.954, 27.285], [0.001, 3.917, 17.292], [1.964, 3.915, 18.713], [1.964, 5.906, 20.116], [0.006, 5.881, 21.567], [0.004, 3.914, 22.999], [1.963, 3.913, 24.432], [1.96, 5.877, 25.852], [0.004, 5.882, 27.285], [3.89, 0.028, 17.292], [5.873, 0.003, 18.713], [5.877, 1.958, 20.147], [3.913, 1.955, 21.567], [3.918, 0.0, 22.999], [5.873, 0.005, 24.431], [5.849, 1.954, 25.883], [3.913, 1.954, 27.286], [3.918, 3.89, 17.268], [5.872, 3.914, 18.714], [5.873, 5.877, 20.142], [3.913, 5.881, 21.567], [3.914, 3.918, 22.994], [5.873, 3.912, 24.432], [5.877, 5.881, 25.857], [3.915, 5.882, 27.285], [0.028, 0.0, 28.73], [1.964, 0.005, 30.126], [1.959, 1.932, 31.536], [0.005, 1.955, 32.98], [0.001, 3.917, 28.706], [1.964, 3.915, 30.127], [1.964, 5.906, 31.529], [0.006, 5.881, 32.98], [3.89, 0.028, 28.706], [5.873, 0.003, 30.127], [5.877, 1.958, 31.56], [3.913, 1.955, 32.98], [3.918, 3.89, 28.682], [5.872, 3.914, 30.127], [5.873, 5.877, 31.555], [3.913, 5.881, 32.981]]}, "superlattice_after_relaxing": {"cell_A": [[7.836, 0.0, 0.0], [0.0, 7.836, 0.0], [0.0, 0.0, 33.699]], "symbols": ["Ge", "Si", "Ge", "Ge", "Ge", "Ge", "Si", "Ge", "Si", "Si", "Si", "Ge", "Si", "Ge", "Ge", "Ge", "Ge", "Si", "Si", "Si", "Ge", "Ge", "Ge", "Si", "Si", "Si", "Ge", "Si", "Si", "Ge", "Si", "Si", "Ge", "Si", "Ge", "Ge", "Si", "Si", "Si", "Ge", "Ge", "Si", "Si", "Si", "Si", "Si", "Ge", "Si", "Ge", "Si", "Ge", "Ge", "Ge", "Ge", "Ge", "Ge", "Ge", "Ge", "Ge", "Ge", "Ge", "Ge", "Ge", "Ge", "Ge", "Ge", "Ge", "Ge", "Ge", "Ge", "Ge", "Si", "Ge", "Ge", "Ge", "Ge", "Ge", "Ge", "Ge", "Ge", "Ge", "Si", "Ge", "Ge", "Ge", "Ge", "Ge", "Ge", "Ge", "Ge", "Ge", "Ge", "Ge", "Ge", "Ge", "Ge"], "positions_A": [[0.001, 7.832, 0.731], [1.966, 7.812, 2.099], [1.982, 1.976, 3.426], [7.802, 1.992, 4.813], [7.836, 0.0, 6.218], [1.978, 0.032, 7.627], [1.991, 1.979, 9.007], [0.031, 1.993, 10.388], [0.007, 3.921, 0.702], [1.965, 3.942, 2.035], [1.984, 5.86, 3.418], [0.033, 5.844, 4.814], [-0.0, 3.918, 6.217], [1.976, 3.886, 7.565], [1.989, 5.858, 9.007], [7.803, 5.843, 10.387], [3.918, -0.001, 0.718], [5.87, 0.021, 2.097], [5.853, 1.979, 3.411], [3.949, 1.991, 4.798], [3.919, 0.001, 6.152], [5.858, 7.805, 7.627], [5.847, 1.978, 9.006], [3.891, 1.993, 10.385], [3.911, 3.918, 0.691], [5.871, 3.897, 2.022], [5.853, 5.857, 3.423], [3.889, 5.845, 4.8], [3.919, 3.917, 6.155], [5.861, 3.949, 7.565], [5.846, 5.857, 9.006], [3.947, 5.843, 10.385], [-0.0, 7.836, 11.797], [1.978, 7.807, 13.142], [1.993, 1.966, 14.475], [7.816, 1.958, 15.863], [-0.003, 3.918, 11.808], [1.976, 3.948, 13.107], [1.993, 5.871, 14.484], [0.03, 5.878, 15.862], [3.919, 0.0, 11.735], [5.858, 0.03, 13.144], [5.843, 1.959, 14.495], [3.935, 1.959, 15.875], [3.921, 3.918, 11.752], [5.861, 3.888, 13.12], [5.843, 5.878, 14.485], [3.891, 5.877, 15.874], [0.028, -0.0, 17.306], [1.968, 0.005, 18.699], [1.965, 1.93, 20.113], [0.002, 1.955, 21.551], [0.0, 0.008, 23.002], [1.963, 0.007, 24.433], [1.987, 1.957, 25.882], [0.004, 1.952, 27.293], [0.001, 3.919, 17.29], [1.968, 3.913, 18.705], [1.962, 5.906, 20.107], [0.007, 5.882, 21.565], [0.004, 3.911, 22.996], [1.962, 3.911, 24.435], [1.959, 5.879, 25.856], [0.003, 5.885, 27.293], [3.889, -0.001, 17.265], [5.868, -0.007, 18.698], [5.871, 1.958, 20.126], [3.915, 1.954, 21.561], [3.918, 0.001, 22.998], [5.874, 0.006, 24.432], [5.849, 1.953, 25.888], [3.914, 1.952, 27.294], [3.917, 3.919, 17.25], [5.868, 3.926, 18.704], [5.873, 5.879, 20.142], [3.91, 5.882, 21.564], [3.913, 3.917, 22.992], [5.873, 3.913, 24.434], [5.877, 5.883, 25.862], [3.915, 5.884, 27.294], [0.027, 0.001, 28.745], [1.963, 0.003, 30.145], [1.957, 1.937, 31.547], [0.013, 1.978, 33.008], [0.0, 3.917, 28.711], [1.963, 3.915, 30.132], [1.964, 5.899, 31.546], [0.001, 5.857, 32.993], [3.891, 0.029, 28.722], [5.873, 0.007, 30.148], [5.88, 1.965, 31.584], [3.906, 1.979, 32.997], [3.918, 3.89, 28.688], [5.873, 3.91, 30.132], [5.872, 5.871, 31.562], [3.918, 5.857, 32.995]]}, "run_times": ["r²SCAN+rVV10 relaxation of a strained layer in VASP, 2 runs (32 atoms): 937 to 1,157 s each on 16 vCPUs (AMD EPYC, Intel Xeon).", "r²SCAN and HSE06 levels of a strained layer in VASP, 2 runs (32 atoms): 923 to 5,543 s each on 16 vCPUs (AMD EPYC).", "r²SCAN levels of a strained layer, without and with spin–orbit coupling, in VASP, 2 runs (32 atoms): 814 to 1,129 s each on 16 vCPUs (AMD EPYC).", "r²SCAN relaxation of the superlattice in VASP (96 atoms): 1,435 s on 60 vCPUs (Intel Xeon)."]}